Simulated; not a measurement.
{"material": "P4₂/n Zr₃Si(110) on Im-3m W(110)", "family": "joints between two conductors", "design": {"substrate": "W", "film": "Zr3Si", "fit": 1}, "method": "One abrupt interface between two stoichiometric slabs in vacuum, at 0 K, with the film strained to the substrate. Indices are on the axes of each space group's standard setting. Each crystal was relaxed beforehand in r²SCAN+rVV10 in VASP. The learned potential PET-MAD ranked its faces and endings, and with D3 chose the arrangement, and but for magnetic metals and some other magnets set the film's thinning and inner displacements and each slab's far face, which DFT holds as they are. r²SCAN+rVV10 in our DFT code (PAW, 480 eV, dipole correction) relaxed up to 6 Å on each side of the interface, and the same atoms of each slab alone, for up to three pairs of endings. The values are those of the pair with the highest work of separation less the cost of its two cuts, which is the potential's less what the bare slabs gain in DFT.", "check_against_measurements": {"summary": "The works were compared with published values for 30 pairs. The 6 pairs of solid elements, whose values rest on estimated surface energies, were 0.27 J/m² off (root mean square), but the 24 of a metal on a carbide, nitride or boride, mostly measured as liquid drops and then raised by 28% (the median by which the solid metals' calculated surface energies exceed their liquids' measured surface tensions), were 1.3 J/m² too high on average, and their differences hardly beat predicting none (1.15 against 1.26 J/m²). The work functions of 41 faces, nearly all of elements, were 0.31 eV off, and 0.11 eV too low on average. Works between other compounds, and the distance, are unchecked. About a fifth of the library was added after this comparison: most of its magnets, ordered alloys and semimetals, every crystal of over 24 atoms, and those with Pr, Nd or a noble gas.", "properties": {"work of separation": {"bar": "missed, with an error in a change of 1.18 J/m², against a bar of 0.45 and 1.44 for predicting no change", "least_change_taken_as_resolved": "1.45 J/m²"}, "contact potential": {"bar": "missed, with an error in a change of 0.41 eV, against a bar of 0.30 and 0.82 for predicting no change", "least_change_taken_as_resolved": "0.45 eV"}}}, "warnings": ["Only those faces of Zr₃Si that have small cells were tried, so it may have one of lower energy.", "Nothing tests how far the two crystals would react in time, or whether this interface could be grown. Other faces, endings or oxygen contents can give very different values."], "substrate": {"formula": "W", "space_group": "Im-3m", "lattice_lengths_A": [3.159, 3.159, 3.159], "face": "(110)", "cells_in_the_ending": 1, "outer_planes_before_relaxing": "W, W at 2.2 Å", "bare_work_function_eV": 4.99}, "film": {"formula": "Zr3Si", "space_group": "P4_2/n", "lattice_lengths_A": [11.0, 11.0, 5.432], "face": "(110)", "cells_in_the_ending": 1, "outer_planes_before_relaxing": "Zr₂, Si₂ at 0.5 Å, Zr₂Si₂ at 1.1 Å, Zr₄ at 1.6 Å", "on_the_relaxed_bare_face": "each element's outermost atom lies at a depth of 0.0 Å for Zr and 0.3 Å for Si", "note": "The lattice lengths are the unstrained crystal's, and the bare levels the strained film's.", "bare_work_function_eV": 3.6}, "fit": "1 cell of Zr₃Si(110) on 12 of W(110), with [001] along [1-1-1], in 84.7 Å² and 136 atoms; the film is strained by +0.7% and −0.5% in the plane and +0.0% along its normal", "values": {"work_of_separation_J_per_m2": 4.69, "shortest_distance_across_A": 2.45, "contact_potential_eV": -1.39}, "standard_errors": {"work_of_separation_J_per_m2": 0.1, "contact_potential_eV": 0.09, "shortest_distance_across_A": 0.08}, "definitions": {"work_of_separation_J_per_m2": "The energy to part the interface into two relaxed slabs, with the film still strained.", "shortest_distance_across_A": "The shortest distance between an atom of the substrate and one of the film.", "contact_potential_eV": "The film's work function less the substrate's, on the bare faces that join.", "standard_errors": "Rough allowances for tied endings, a field in a slab, charge in r²SCAN's bands or a semimetal's gap on the k-mesh. They aren't statistical, and leave out the method's own error."}, "search": ["the learned potential PET-MAD, with D3's dispersion, relaxed 30 placings of 3 pairs of endings, and has a work of separation of 4.95 J/m² for this one", "Zr₃Si ends, before relaxing and in one cell of its face, in Zr₂, Si₂ at 0.5 Å, Zr₂Si₂ at 1.1 Å, Zr₄ at 1.6 Å"], "other_endings": ["in the same DFT with Zr₃Si ending in Zr₄, Zr₄ at 0.5 Å, Zr₂ at 1.8 Å, Si₂ at 2.3 Å, which ranks 0.20 J/m² behind: contact potential −1.20 eV and work of separation 4.49 J/m², with a bare work function of 3.79 eV for Zr₃Si and Zr–W nearest across (its joined cell's furthest atom, of Zr, moved 0.32 Å)", "in the same DFT with Zr₃Si ending in Zr₄, Zr₂Si₂ at 0.5 Å, Si₂ at 1.1 Å, Zr₂ at 1.6 Å, which ranks 0.38 J/m² behind: contact potential −1.56 eV and work of separation 4.35 J/m², with a bare work function of 3.43 eV for Zr₃Si and Si–W nearest across (its joined cell's furthest atom, of Zr, moved 0.56 Å)", "another pair of endings ties with the first, in this ranking or in the potential's alone, so its values could have come first"], "bonding": "shortest distance across 2.45 Å (Si–W, the film's atom first); contacts within 1.17 times their covalent radii and 0.7 Å of both atoms' shortest: Si–W 17.7 per nm² at 2.45–3.09 Å, Zr–W 27.2 per nm² at 2.76–3.27 Å", "structure": {"cell_A": [[5.471, 0.0, 0.0], [0.0, 15.475, 0.0], [0.0, 0.0, 40.32]], "symbols": "W W W W W W W W W W W W W W W W W W W W W W W W W W W W W W W W W W W W W W W W W W W W W W W W W W W W W W W W W W W W W W W W W W W W W W W W Zr Zr Zr Zr Zr Zr Zr Zr Zr Zr Si Si Zr Zr Si Si Zr Zr Zr Zr Zr Zr Zr Zr Si Si Zr Zr Si Si Zr Zr Zr Zr Zr Zr Zr Zr Zr Zr Zr Zr Si Si Zr Zr Si Si Zr Zr Zr Zr Zr Zr Zr Zr Si Si Zr Zr Si Si Zr Zr", "substrate_atoms": 72, "positions_from_the_learned_potential_A": [[0.91, 1.29, 6.8], [0.0, 0.0, 8.95], [0.91, 1.29, 11.18], [5.47, 0.0, 13.42], [0.92, 1.28, 15.66], [5.44, 15.45, 17.95], [3.65, 1.29, 6.8], [2.74, 0.0, 8.95], [3.65, 1.29, 11.18], [2.73, 0.0, 13.42], [3.65, 1.29, 15.65], [2.7, 15.45, 17.93], [2.74, 3.87, 6.8], [1.82, 2.58, 8.95], [2.74, 3.87, 11.18], [1.82, 2.58, 13.42], [2.73, 3.87, 15.64], [1.85, 2.57, 17.9], [1.82, 6.45, 6.8], [0.91, 5.16, 8.95], [1.82, 6.45, 11.18], [0.91, 5.16, 13.41], [1.81, 6.45, 15.66], [0.88, 5.14, 17.83], [0.91, 9.03, 6.8], [0.0, 7.74, 8.95], [0.91, 9.03, 11.18], [0.0, 7.74, 13.42], [0.93, 9.02, 15.65], [5.46, 7.74, 17.94], [0.0, 3.87, 6.8], [4.56, 2.58, 8.95], [0.0, 3.87, 11.18], [4.56, 2.58, 13.41], [5.47, 3.87, 15.62], [4.58, 2.6, 17.78], [4.56, 6.45, 6.8], [3.65, 5.16, 8.95], [4.56, 6.45, 11.18], [3.64, 5.16, 13.42], [4.55, 6.46, 15.67], [3.59, 5.19, 17.91], [3.65, 9.03, 6.8], [2.74, 7.74, 8.95], [3.65, 9.03, 11.18], [2.74, 7.74, 13.42], [3.67, 9.03, 15.63], [2.74, 7.72, 17.9], [2.74, 11.61, 6.8], [1.82, 10.32, 8.95], [2.74, 11.61, 11.18], [1.83, 10.31, 13.41], [2.74, 11.61, 15.62], [1.85, 10.31, 17.83], [1.82, 14.19, 6.8], [0.91, 12.9, 8.95], [1.82, 14.19, 11.18], [0.91, 12.9, 13.41], [1.8, 14.19, 15.65], [0.89, 12.89, 17.85], [0.0, 11.61, 6.8], [4.56, 10.32, 8.95], [0.0, 11.61, 11.18], [4.57, 10.32, 13.41], [0.01, 11.62, 15.61], [4.63, 10.37, 17.79], [4.56, 14.19, 6.8], [3.65, 12.9, 8.95], [4.56, 14.19, 11.18], [3.65, 12.9, 13.41], [4.55, 14.2, 15.67], [3.66, 12.92, 17.84], [2.79, 15.09, 33.52], [5.24, 7.36, 33.52], [0.35, 13.41, 33.27], [2.22, 5.66, 33.27], [2.64, 2.62, 32.84], [5.38, 10.36, 32.83], [5.46, 0.96, 33.01], [2.57, 8.69, 33.01], [5.25, 4.31, 31.89], [2.78, 12.05, 31.89], [3.78, 6.72, 31.32], [4.25, 14.45, 31.32], [1.08, 7.12, 30.69], [1.48, 14.86, 30.69], [1.08, 2.15, 30.66], [1.48, 9.89, 30.66], [3.91, 1.52, 30.27], [4.13, 9.25, 30.27], [2.6, 4.4, 30.23], [5.43, 12.13, 30.23], [5.44, 3.83, 28.58], [2.6, 11.57, 28.58], [4.17, 6.69, 28.53], [3.86, 14.43, 28.53], [1.49, 6.07, 28.13], [1.07, 13.81, 28.13], [1.44, 1.09, 28.09], [1.13, 8.83, 28.09], [4.23, 1.52, 27.47], [3.81, 9.26, 27.47], [2.83, 3.92, 26.99], [5.2, 11.66, 26.98], [2.71, 7.16, 25.79], [5.33, 14.9, 25.78], [0.1, 5.59, 25.71], [2.46, 13.32, 25.71], [2.47, 10.37, 25.29], [0.1, 2.64, 25.29], [5.33, 8.8, 25.22], [2.71, 1.06, 25.22], [5.22, 12.03, 24.0], [2.8, 4.3, 24.04], [3.86, 14.48, 23.5], [4.2, 6.76, 23.49], [1.16, 14.83, 22.77], [1.43, 7.03, 22.71], [1.08, 9.83, 22.91], [1.49, 2.12, 22.9], [3.87, 9.28, 22.46], [4.14, 1.54, 22.48], [2.54, 12.15, 22.74], [5.46, 4.39, 22.8], [5.46, 11.63, 20.59], [2.62, 3.92, 20.69], [4.13, 14.41, 20.63], [4.19, 6.67, 20.62], [1.43, 14.06, 20.02], [1.54, 6.34, 19.92], [1.23, 8.92, 20.35], [1.08, 1.19, 20.35], [3.94, 9.14, 19.77], [3.75, 1.46, 19.79], [2.77, 11.61, 20.04], [5.34, 3.86, 20.07]], "relaxed_positions_A": [[0.91, 1.29, 6.8], [0.0, 0.0, 8.95], [0.91, 1.29, 11.18], [5.47, 0.0, 13.42], [0.92, 1.28, 15.66], [5.45, 15.45, 17.93], [3.65, 1.29, 6.8], [2.74, 0.0, 8.95], [3.65, 1.29, 11.18], [2.73, -0.0, 13.42], [3.66, 1.28, 15.65], [2.71, 15.45, 17.91], [2.74, 3.87, 6.8], [1.82, 2.58, 8.95], [2.74, 3.87, 11.18], [1.82, 2.58, 13.42], [2.73, 3.87, 15.66], [1.87, 2.57, 17.89], [1.82, 6.45, 6.8], [0.91, 5.16, 8.95], [1.82, 6.45, 11.18], [0.91, 5.16, 13.42], [1.81, 6.44, 15.65], [0.88, 5.14, 17.83], [0.91, 9.03, 6.8], [0.0, 7.74, 8.95], [0.91, 9.03, 11.18], [0.0, 7.73, 13.42], [0.92, 9.02, 15.65], [5.46, 7.73, 17.93], [0.0, 3.87, 6.8], [4.56, 2.58, 8.95], [0.0, 3.87, 11.18], [4.56, 2.58, 13.42], [5.47, 3.87, 15.63], [4.59, 2.61, 17.8], [4.56, 6.45, 6.8], [3.65, 5.16, 8.95], [4.56, 6.45, 11.18], [3.65, 5.16, 13.42], [4.55, 6.45, 15.67], [3.6, 5.18, 17.91], [3.65, 9.03, 6.8], [2.74, 7.74, 8.95], [3.65, 9.03, 11.18], [2.74, 7.74, 13.42], [3.66, 9.02, 15.64], [2.74, 7.71, 17.89], [2.74, 11.61, 6.8], [1.82, 10.32, 8.95], [2.74, 11.61, 11.18], [1.83, 10.31, 13.41], [2.74, 11.61, 15.64], [1.86, 10.3, 17.85], [1.82, 14.19, 6.8], [0.91, 12.9, 8.95], [1.82, 14.19, 11.18], [0.91, 12.9, 13.41], [1.81, 14.19, 15.65], [0.88, 12.88, 17.85], [0.0, 11.61, 6.8], [4.56, 10.32, 8.95], [0.0, 11.61, 11.18], [4.56, 10.32, 13.41], [0.01, 11.61, 15.62], [4.63, 10.35, 17.79], [4.56, 14.19, 6.8], [3.65, 12.9, 8.95], [4.56, 14.19, 11.18], [3.65, 12.9, 13.41], [4.55, 14.19, 15.67], [3.65, 12.92, 17.87], [2.77, 15.15, 33.53], [5.22, 7.42, 33.53], [0.33, 13.46, 33.28], [2.2, 5.72, 33.28], [2.62, 2.68, 32.85], [5.36, 10.42, 32.84], [5.44, 1.02, 33.02], [2.56, 8.75, 33.02], [5.23, 4.37, 31.9], [2.76, 12.11, 31.9], [3.76, 6.77, 31.33], [4.24, 14.51, 31.33], [1.06, 7.18, 30.7], [1.46, 14.92, 30.7], [1.06, 2.21, 30.67], [1.46, 9.95, 30.67], [3.89, 1.57, 30.28], [4.11, 9.31, 30.28], [2.58, 4.45, 30.24], [5.42, 12.19, 30.24], [5.42, 3.89, 28.59], [2.58, 11.62, 28.59], [4.15, 6.75, 28.54], [3.84, 14.49, 28.54], [1.47, 6.13, 28.14], [1.06, 13.86, 28.14], [1.42, 1.15, 28.1], [1.11, 8.89, 28.1], [4.21, 1.58, 27.48], [3.79, 9.32, 27.48], [2.81, 3.98, 27.0], [5.18, 11.72, 26.99], [2.69, 7.22, 25.8], [5.31, 14.96, 25.79], [0.08, 5.64, 25.72], [2.44, 13.38, 25.72], [2.45, 10.43, 25.3], [0.08, 2.69, 25.3], [5.31, 8.86, 25.23], [2.69, 1.11, 25.23], [5.21, 12.09, 23.99], [2.81, 4.34, 24.02], [3.85, 14.54, 23.51], [4.19, 6.83, 23.51], [1.17, 14.87, 22.81], [1.42, 7.07, 22.74], [1.07, 9.9, 22.89], [1.46, 2.2, 22.83], [3.85, 9.34, 22.49], [4.16, 1.59, 22.5], [2.57, 12.2, 22.75], [5.4, 4.46, 22.84], [5.46, 11.61, 20.51], [2.69, 3.9, 20.58], [4.2, 14.39, 20.62], [4.23, 6.65, 20.61], [1.51, 14.05, 20.0], [1.56, 6.33, 19.93], [1.2, 8.9, 20.34], [1.1, 1.16, 20.32], [3.91, 9.14, 19.8], [3.8, 1.42, 19.81], [2.77, 11.6, 20.13], [5.41, 3.85, 20.2]], "largest_force_eV_per_A": 0.06}, "run_times": ["structure search with the learned potential PET-MAD and D3 (136 atoms): 168 s on 16 vCPUs (AMD EPYC).", "r²SCAN+rVV10 relaxation of a slab in our DFT code, 7 runs (64 to 136 atoms): 131 to 1,516 s each on 16 vCPUs (AMD EPYC, Intel Xeon).", "r²SCAN+rVV10 single point of a slab in our DFT code, 7 runs (64 to 136 atoms): 59 to 594 s each on 16 vCPUs (AMD EPYC, Intel Xeon)."]}